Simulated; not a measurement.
{"formula": "LaCuS2", "space_group": "P2_1/c", "property": "surface energy and band edges", "of": {"face": "(0 0 1)", "termination": "half a plane of S, with Cu at 0.34 Å beneath it as cut"}, "method": {"name": "r²SCAN on a slab, with HSE06 for the band edges that are marked so", "program": "dft", "known_error": "In our tests on ten faces, ionisation energies were on average 0.4 eV off in HSE06 and 0.8 in r²SCAN, and up to 1.1 and 1.7 too low (MgO), and seven faces' affinities 0.3 and 0.4 eV off on average, and up to 0.9 and 1.2; the surface energy is untested."}, "notes": ["The cut leaves half of one plane on each side, and a face that ends in a whole plane can have very different values.", "The cut breaks 12.4 La–S (2.93 to 3.14 Å) and 4.1 Cu–S (2.37 Å) bonds per nm², besides 4.1 La–Cu (3.45 Å) and 2.1 Cu–Cu (2.61 Å) contacts, for the two new faces together.", "The slab is bare and stoichiometric. A learned potential (PET-OMat) chose its cut and starting positions, from which r²SCAN relaxed it, with its middle held. A reconstruction may have been missed.", "The remaining notes are on the crystal's structure and ground state.", "A real form can lie above another if it is made at high pressure or temperature. DFT can also misrank two forms, as r²SCAN puts rutile above anatase, and hcp Co above bcc.", "r²SCAN puts Cu's and Ag's filled d levels too high, so such a compound's gap is typically 0.6 to 1.1 eV too narrow, and can close."], "caution": "Some of these results are doubtful; see the notes after them.", "structure": {"cell": {"a": 6.618, "b": 7.311, "c": 6.929, "beta": 98.05}, "sites": [["La", "4e", 0.1898, 0.0534, 0.301], ["Cu", "4e", 0.4258, 0.6608, 0.4496], ["S", "4e", 0.092, 0.7261, 0.4984], ["S", "4e", 0.4156, 0.1173, 0.725]], "relaxed_in": "r²SCAN", "starting_structure": "a measured one from the Crystallography Open Database", "slab": {"atoms": 48, "thickness_A": 20.6, "surface_cell": {"a": 6.62, "b": 7.31, "gamma": 90.0}}}, "values": {"surface_energy_J_per_m2": 0.61, "ionisation_energy_eV": 4.99, "electron_affinity_eV": 3.45, "ionisation_energy_hse06_eV": 5.51, "electron_affinity_hse06_eV": 3.32, "gap_at_face_eV": 1.53, "tensile_surface_stress_averaged_over_directions_N_per_m": -0.1, "outer_atoms_move_out_from_slab_middle_A": {"S": -0.08}}, "ground_state": {"method": "r²SCAN", "program": "dft", "energy_above_hull_meV_per_atom": 12, "magnetic_order": "none"}, "notes_on_the_results": {"notes": ["Relaxing forms new Cu–S bonds of 2.56 Å in place of severed ones.", "It moves Cu atoms by up to 1.3 Å, so the values are of a face that has rearranged, and may no longer end as it was cut.", "The remaining notes are on the crystal's structure and ground state.", "The crystal lies 12 meV per atom above another structure of this formula, one from our own calculations in space group Pnma."]}, "run_times": {"this_property": ["The learned potential PET-OMat, first guess at the structure, which DFT may not use (16 atoms): 11 s on 4 vCPUs (AMD EPYC).", "The learned potential PET-OMat, screening and relaxations of candidate slabs, 3 runs (at most 128 atoms): from 74 s (1 face) to 6.2 min (14 faces) on 16 vCPUs, summing to 9.3 min.", "r²SCAN relaxation in a fixed cell, 6 runs (cell with vacuum): from 29 s (48 atoms, 9 k-points, 5 steps) to 74 s (80 atoms, 4 k-points, 6 steps) on 16 vCPUs (AMD EPYC), summing to 4.4 min.", "r²SCAN single point, 8 runs (cell with vacuum): from 20 s (48 atoms, 4 k-points) to 44 s (80 atoms, 9 k-points) on 16 vCPUs (AMD EPYC), summing to 3.9 min.", "r²SCAN single point, 4 runs: from 15 s (16 atoms, 54 k-points) to 30 s (32 atoms, 4 k-points, cell with vacuum) on 4 vCPUs (AMD EPYC), summing to 87 s.", "r²SCAN single point with band energies, 3 runs (cell with vacuum): from 61 s (48 atoms, 12 k-points, bands at 20 k-points) to 2.1 min (80 atoms, 9 k-points, bands at 17 k-points) on 16 vCPUs (AMD EPYC), summing to 4.6 min.", "r²SCAN single point with band energies, 2 runs (16 atoms, bands at 1 k-point): 12 s (24 k-points) and 14 s (36 k-points) on 4 vCPUs (AMD EPYC).", "HSE06 single point (16 atoms, 36 k-points): 26 s on 16 vCPUs (AMD EPYC).", "HSE06 single point, 3 runs (4 k-points, cell with vacuum): from 18 min (32 atoms) to 2.7 h (48 atoms) on 16 vCPUs (AMD EPYC), summing to 5.3 h.", "Together these used 90 vCPU-hours.", "These runs were for 3 cuts of its faces together."]}}